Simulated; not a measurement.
{"formula": "Cs2In2As2O7", "space_group": "Imm2", "property": "band gap", "method": {"name": "HSE06, without phonons or spin–orbit coupling, but for the values that name the coupling", "program": "dft", "known_error": "In our tests on crystals other than halides to which it gave 4 to 6 eV, HSE06 missed 14 measured band gaps by 0.4 eV on average, nearly always too narrow, and 28 edges of absorption by as much, either way."}, "notes": ["Coordinates of k are in the reciprocal axes of the conventional cell."], "values": {"band_gap_eV": 4.02, "gap_type": "indirect", "valence_top_at": "zone-boundary point k = (0.5, 0, 0.5)", "conduction_bottom_at": "Γ", "least_direct_gap_eV": 4.06, "least_direct_gap_at": "Γ", "band_gap_with_spin_orbit_eV": 4.02}, "structure": {"cell": {"a": 5.786, "b": 10.687, "c": 9.593}, "sites": [["Cs", "2a", 0, 0, 0], ["Cs", "2b", 0, 0.5, 0.1649], ["In", "4d", 0, 0.1688, 0.3975], ["As", "4d", 0, 0.273, 0.7309], ["O", "2a", 0, 0, 0.3054], ["O", "4d", 0, 0.1486, 0.6101], ["O", "8e", 0.23, 0.2178, 0.8366]], "relaxed_in": "r²SCAN", "starting_structure": "a calculated one, made by putting other elements into a structure from the Materials Project or the Crystallography Open Database and relaxing it with the learned potential PET-OMat"}, "ground_state": {"method": "r²SCAN", "program": "dft", "energy_above_hull_meV_per_atom": 70, "band_gap_eV": 3.17, "magnetic_order": "none"}, "notes_on_the_results": {"notes": ["Spin–orbit coupling doesn't change the gap in r²SCAN on this structure, and so is taken not to change HSE06's."]}, "run_times": {"this_property": ["HSE06 single point with band energies (13 atoms, 24 k-points, bands at 2 k-points): 38 s on 16 vCPUs (Intel Xeon).", "r²SCAN+SOC single point with band energies (13 atoms, 32 k-points, with a search for the band edges over many further k-points): 28 s on 16 vCPUs (AMD EPYC).", "Together these used 18 vCPU-minutes.", "Of these, the runs added for a study of the band edges with spin–orbit coupling (methods run: r²SCAN+SOC) used 7.5 vCPU-minutes.", "A calculation may also rest on runs that weren't added for it."]}}